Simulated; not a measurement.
{"series": "Pairs of H in oxygen vacancies in amorphous InGaZnO₄ (cooled at 3 K/ps)", "what_changes": "the site, named by the metals about the O that was taken out", "about": "These values are gathered from the members' own records, and the series may have further members that aren't given here. A pair of members is compared in the methods that have both. The methods disagree on it if two put it in opposite orders, each by more than any stated margin, and it's otherwise too close to tell if one is within that margin. Signs are counted likewise. A percentage is null where the mean size is within the margin. Agreement between methods doesn't show that they're right.", "quantities": [{"quantity": "the level (+2/0) from the conduction edge, in eV", "methods_and_checks": ["Plane-wave PAW DFT, in periodic amorphous cells of about 72 metal atoms that a learned potential quenched and r²SCAN relaxed. r²SCAN found the structures, and the hybrids are single points there. DD-PBE0 has 1/ε∞ of exact exchange, and HISS is a double range-separated hybrid. \"HSE06, relaxed\" is no single point, but has each structure converged again in HSE06. At each charge DFT relaxed starting structures about the site, and for a full shell that stayed there a learned potential proposed more. The lowest form at the site was taken, which needn't be the lowest in the cell. Where hops were searched, it then settled, step by step, into any lower minimum that it reaches with its electrons kept, either over less than 0.2 eV or, if that minimum is no hop away, by a way no higher than its lowest hop. Values are for the settled form unless they say otherwise. At charge 0 only forms with both H on metals were searched, and others may lie lower. At +2, which was searched less widely, the pair is H₂, or one H on metal with a hydroxyl near it. A formation energy has the Fermi level at the conduction edge, counts O from ½O₂ and H from ½H₂ at rest, and has Kumagai and Oba's correction for a charge's images. A level (q/q′) is the Fermi level at which those charges tie. Levels are counted from the same method's conduction edge in the perfect cell, with its atoms at rest, so a negative one is in the gap and a positive one in the band. A site that has no such form, as one that traps nothing, has no value. From each method's conduction edge, 29 levels lay on average 0.57 eV higher in r²SCAN than in the RPA with G₀W₀'s edge, and 0.40 higher in HSE06 (19 and 14% of G₀W₀'s gap). DD-PBE0's and HISS's differed from the RPA's by 2 and 5% of it (root mean squares), though their gaps are 17% wider. In a larger sample r²SCAN's offset from the RPA was about 60% greater in Ga₂O₃ than in In-rich films, and HSE06's 35% (from seven and eight levels), so both probably understate a fall in levels with Ga. Shallow forms may ionise in a larger cell, and are commonest in films with little Ga. We found no measured thermodynamic level or formation energy of this defect in an amorphous film, so those and their trends with composition are unchecked. HSE06's gap of amorphous InGaZnO₄ is 21% under measured ones, and DD-PBE0's and HISS's are 8 to 9% over."], "members": [{"member": "cell 1, site 100 (Ga3)", "r²SCAN": 0.9, "HSE06": 0.74, "DD-PBE0": 0.34, "HISS": 0.39, "HSE06, relaxed": 0.68}, {"member": "cell 2, site 92 (In2Zn)", "r²SCAN": 0.7, "HSE06": 0.49, "DD-PBE0": 0.07, "HISS": 0.05, "HSE06, relaxed": 0.45}, {"member": "cell 3, site 72 (InGaZn2)", "r²SCAN": 0.75, "HSE06": 0.54, "DD-PBE0": 0.12, "HISS": 0.08, "HSE06, relaxed": 0.51}, {"member": "cell 4, site 88 (In2Ga)", "r²SCAN": 0.72, "HSE06": 0.52, "DD-PBE0": 0.11, "HISS": 0.09, "HSE06, relaxed": 0.49}, {"member": "cell 5, site 91 (InGaZn)", "r²SCAN": 0.47, "HSE06": 0.22, "DD-PBE0": -0.21, "HISS": -0.3, "HSE06, relaxed": 0.18}, {"member": "cell 6, site 88 (In2Zn2)", "r²SCAN": 0.57, "HSE06": 0.41, "DD-PBE0": 0.0, "HISS": 0.06, "HSE06, relaxed": 0.37}, {"member": "cell 7, site 114 (In3Zn)", "r²SCAN": 1.01, "HSE06": 0.82, "DD-PBE0": 0.42, "HISS": 0.49, "HSE06, relaxed": 0.76}, {"member": "cell 8, site 93 (In2GaZn)", "r²SCAN": 0.62, "HSE06": 0.43, "DD-PBE0": 0.03, "HISS": 0.04, "HSE06, relaxed": 0.39}], "agreement": {"margin": 0.05, "all methods": {"on_each_member's_sign": {"agree": 4, "disagree": 1, "too_close_to_tell": 3}, "on_each_pair's_order": {"agree": 18, "disagree": 0, "too_close_to_tell": 10}}, "HSE06 against r²SCAN": {"on_each_member's_sign": {"agree": 8, "disagree": 0}, "on_each_pair's_order": {"agree": 24, "disagree": 0, "too_close_to_tell": 4}, "mean_difference": -0.196, "mean_absolute_difference_as_percent_of_the_mean_size": 27.4, "mean_absolute_difference_in_changes_between_members_as_percent_of_their_mean_size": 16.3}, "DD-PBE0 against r²SCAN": {"on_each_member's_sign": {"agree": 5, "disagree": 1, "too_close_to_tell": 2}, "on_each_pair's_order": {"agree": 23, "disagree": 0, "too_close_to_tell": 5}, "mean_difference": -0.607, "mean_absolute_difference_as_percent_of_the_mean_size": 84.7, "mean_absolute_difference_in_changes_between_members_as_percent_of_their_mean_size": 21.9}, "HISS against r²SCAN": {"on_each_member's_sign": {"agree": 5, "disagree": 1, "too_close_to_tell": 2}, "on_each_pair's_order": {"agree": 18, "disagree": 0, "too_close_to_tell": 10}, "mean_difference": -0.605, "mean_absolute_difference_as_percent_of_the_mean_size": 84.3, "mean_absolute_difference_in_changes_between_members_as_percent_of_their_mean_size": 52.4}, "HSE06, relaxed against r²SCAN": {"on_each_member's_sign": {"agree": 8, "disagree": 0}, "on_each_pair's_order": {"agree": 24, "disagree": 0, "too_close_to_tell": 4}, "mean_difference": -0.239, "mean_absolute_difference_as_percent_of_the_mean_size": 33.3, "mean_absolute_difference_in_changes_between_members_as_percent_of_their_mean_size": 14.6}}}, {"quantity": "the level (+2/0) from the conduction edge once each charge has made the most downhill of its lowest few hops, if any, in eV", "methods_and_checks": ["Plane-wave PAW DFT, in periodic amorphous cells of about 72 metal atoms that a learned potential quenched and r²SCAN relaxed. r²SCAN found the structures, and the hybrids are single points there. DD-PBE0 has 1/ε∞ of exact exchange, and HISS is a double range-separated hybrid. \"HSE06, relaxed\" is no single point, but has each structure converged again in HSE06. At each charge DFT relaxed starting structures about the site, and for a full shell that stayed there a learned potential proposed more. The lowest form at the site was taken, which needn't be the lowest in the cell. Where hops were searched, it then settled, step by step, into any lower minimum that it reaches with its electrons kept, either over less than 0.2 eV or, if that minimum is no hop away, by a way no higher than its lowest hop. Values are for the settled form unless they say otherwise. At charge 0 only forms with both H on metals were searched, and others may lie lower. At +2, which was searched less widely, the pair is H₂, or one H on metal with a hydroxyl near it. A formation energy has the Fermi level at the conduction edge, counts O from ½O₂ and H from ½H₂ at rest, and has Kumagai and Oba's correction for a charge's images. A level (q/q′) is the Fermi level at which those charges tie. Levels are counted from the same method's conduction edge in the perfect cell, with its atoms at rest, so a negative one is in the gap and a positive one in the band. A site that has no such form, as one that traps nothing, has no value. From each method's conduction edge, 29 levels lay on average 0.57 eV higher in r²SCAN than in the RPA with G₀W₀'s edge, and 0.40 higher in HSE06 (19 and 14% of G₀W₀'s gap). DD-PBE0's and HISS's differed from the RPA's by 2 and 5% of it (root mean squares), though their gaps are 17% wider. In a larger sample r²SCAN's offset from the RPA was about 60% greater in Ga₂O₃ than in In-rich films, and HSE06's 35% (from seven and eight levels), so both probably understate a fall in levels with Ga. Shallow forms may ionise in a larger cell, and are commonest in films with little Ga. We found no measured thermodynamic level or formation energy of this defect in an amorphous film, so those and their trends with composition are unchecked. HSE06's gap of amorphous InGaZnO₄ is 21% under measured ones, and DD-PBE0's and HISS's are 8 to 9% over."], "members": [{"member": "cell 1, site 100 (Ga3)", "r²SCAN": 0.9, "HSE06": 0.74, "DD-PBE0": 0.34, "HISS": 0.39, "HSE06, relaxed": 0.68}, {"member": "cell 2, site 92 (In2Zn)", "r²SCAN": 0.43, "HSE06": 0.17, "DD-PBE0": -0.24, "HISS": -0.25, "HSE06, relaxed": 0.14}, {"member": "cell 3, site 72 (InGaZn2)", "r²SCAN": 0.75, "HSE06": 0.54, "DD-PBE0": 0.12, "HISS": 0.08, "HSE06, relaxed": 0.51}, {"member": "cell 4, site 88 (In2Ga)", "r²SCAN": 0.67, "HSE06": 0.49, "DD-PBE0": 0.09, "HISS": 0.14, "HSE06, relaxed": 0.45}, {"member": "cell 5, site 91 (InGaZn)", "r²SCAN": 0.47, "HSE06": 0.22, "DD-PBE0": -0.21, "HISS": -0.3, "HSE06, relaxed": 0.18}, {"member": "cell 6, site 88 (In2Zn2)", "r²SCAN": 0.51, "HSE06": 0.29, "DD-PBE0": -0.11, "HISS": -0.02, "HSE06, relaxed": 0.25}, {"member": "cell 7, site 114 (In3Zn)", "r²SCAN": 0.96, "HSE06": 0.8, "DD-PBE0": 0.41, "HISS": 0.51, "HSE06, relaxed": 0.75}, {"member": "cell 8, site 93 (In2GaZn)", "r²SCAN": 0.62, "HSE06": 0.43, "DD-PBE0": 0.03, "HISS": 0.04, "HSE06, relaxed": 0.39}], "agreement": {"margin": 0.05, "all methods": {"on_each_member's_sign": {"agree": 4, "disagree": 3, "too_close_to_tell": 1}, "on_each_pair's_order": {"agree": 23, "disagree": 1, "too_close_to_tell": 4}}, "HSE06 against r²SCAN": {"on_each_member's_sign": {"agree": 8, "disagree": 0}, "on_each_pair's_order": {"agree": 24, "disagree": 0, "too_close_to_tell": 4}, "mean_difference": -0.204, "mean_absolute_difference_as_percent_of_the_mean_size": 30.7, "mean_absolute_difference_in_changes_between_members_as_percent_of_their_mean_size": 19.5}, "DD-PBE0 against r²SCAN": {"on_each_member's_sign": {"agree": 4, "disagree": 3, "too_close_to_tell": 1}, "on_each_pair's_order": {"agree": 24, "disagree": 0, "too_close_to_tell": 4}, "mean_difference": -0.61, "mean_absolute_difference_as_percent_of_the_mean_size": 91.9, "mean_absolute_difference_in_changes_between_members_as_percent_of_their_mean_size": 24.7}, "HISS against r²SCAN": {"on_each_member's_sign": {"agree": 4, "disagree": 2, "too_close_to_tell": 2}, "on_each_pair's_order": {"agree": 23, "disagree": 1, "too_close_to_tell": 4}, "mean_difference": -0.59, "mean_absolute_difference_as_percent_of_the_mean_size": 88.9, "mean_absolute_difference_in_changes_between_members_as_percent_of_their_mean_size": 53.7}, "HSE06, relaxed against r²SCAN": {"on_each_member's_sign": {"agree": 8, "disagree": 0}, "on_each_pair's_order": {"agree": 25, "disagree": 0, "too_close_to_tell": 3}, "mean_difference": -0.245, "mean_absolute_difference_as_percent_of_the_mean_size": 36.9, "mean_absolute_difference_in_changes_between_members_as_percent_of_their_mean_size": 15.7}}}, {"quantity": "the formation energy at charge +2, in eV", "methods_and_checks": ["Plane-wave PAW DFT, in periodic amorphous cells of about 72 metal atoms that a learned potential quenched and r²SCAN relaxed. r²SCAN found the structures, and the hybrids are single points there. DD-PBE0 has 1/ε∞ of exact exchange, and HISS is a double range-separated hybrid. \"HSE06, relaxed\" is no single point, but has each structure converged again in HSE06. At each charge DFT relaxed starting structures about the site, and for a full shell that stayed there a learned potential proposed more. The lowest form at the site was taken, which needn't be the lowest in the cell. Where hops were searched, it then settled, step by step, into any lower minimum that it reaches with its electrons kept, either over less than 0.2 eV or, if that minimum is no hop away, by a way no higher than its lowest hop. Values are for the settled form unless they say otherwise. At charge 0 only forms with both H on metals were searched, and others may lie lower. At +2, which was searched less widely, the pair is H₂, or one H on metal with a hydroxyl near it. A formation energy has the Fermi level at the conduction edge, counts O from ½O₂ and H from ½H₂ at rest, and has Kumagai and Oba's correction for a charge's images. A level (q/q′) is the Fermi level at which those charges tie. Levels are counted from the same method's conduction edge in the perfect cell, with its atoms at rest, so a negative one is in the gap and a positive one in the band. A site that has no such form, as one that traps nothing, has no value. From each method's conduction edge, 29 levels lay on average 0.57 eV higher in r²SCAN than in the RPA with G₀W₀'s edge, and 0.40 higher in HSE06 (19 and 14% of G₀W₀'s gap). DD-PBE0's and HISS's differed from the RPA's by 2 and 5% of it (root mean squares), though their gaps are 17% wider. In a larger sample r²SCAN's offset from the RPA was about 60% greater in Ga₂O₃ than in In-rich films, and HSE06's 35% (from seven and eight levels), so both probably understate a fall in levels with Ga. Shallow forms may ionise in a larger cell, and are commonest in films with little Ga. We found no measured thermodynamic level or formation energy of this defect in an amorphous film, so those and their trends with composition are unchecked. HSE06's gap of amorphous InGaZnO₄ is 21% under measured ones, and DD-PBE0's and HISS's are 8 to 9% over."], "members": [{"member": "cell 1, site 100 (Ga3)", "r²SCAN": 2.17, "HSE06": 2.34, "DD-PBE0": 3.14, "HISS": 3.27, "HSE06, relaxed": 2.44}, {"member": "cell 2, site 92 (In2Zn)", "r²SCAN": 2.41, "HSE06": 2.73, "DD-PBE0": 3.57, "HISS": 3.8, "HSE06, relaxed": 2.79}, {"member": "cell 3, site 72 (InGaZn2)", "r²SCAN": 2.15, "HSE06": 2.42, "DD-PBE0": 3.24, "HISS": 3.42, "HSE06, relaxed": 2.47}, {"member": "cell 4, site 88 (In2Ga)", "r²SCAN": 2.9, "HSE06": 3.18, "DD-PBE0": 4.0, "HISS": 4.23, "HSE06, relaxed": 3.23}, {"member": "cell 5, site 91 (InGaZn)", "r²SCAN": 2.63, "HSE06": 2.9, "DD-PBE0": 3.71, "HISS": 3.83, "HSE06, relaxed": 2.98}, {"member": "cell 6, site 88 (In2Zn2)", "r²SCAN": 2.65, "HSE06": 2.84, "DD-PBE0": 3.64, "HISS": 3.73, "HSE06, relaxed": 2.89}, {"member": "cell 7, site 114 (In3Zn)", "r²SCAN": 2.56, "HSE06": 2.8, "DD-PBE0": 3.62, "HISS": 3.78, "HSE06, relaxed": 2.91}, {"member": "cell 8, site 93 (In2GaZn)", "r²SCAN": 3.46, "HSE06": 3.78, "DD-PBE0": 4.61, "HISS": 4.86, "HSE06, relaxed": 3.84}], "agreement": {"margin": 0.05, "all methods": {"on_each_member's_sign": {"agree": 8, "disagree": 0}, "on_each_pair's_order": {"agree": 21, "disagree": 1, "too_close_to_tell": 6}}, "HSE06 against r²SCAN": {"on_each_member's_sign": {"agree": 8, "disagree": 0}, "on_each_pair's_order": {"agree": 25, "disagree": 0, "too_close_to_tell": 3}, "mean_difference": 0.257, "mean_absolute_difference_as_percent_of_the_mean_size": 9.8, "mean_absolute_difference_in_changes_between_members_as_percent_of_their_mean_size": 13.4}, "DD-PBE0 against r²SCAN": {"on_each_member's_sign": {"agree": 8, "disagree": 0}, "on_each_pair's_order": {"agree": 24, "disagree": 0, "too_close_to_tell": 4}, "mean_difference": 1.08, "mean_absolute_difference_as_percent_of_the_mean_size": 41.1, "mean_absolute_difference_in_changes_between_members_as_percent_of_their_mean_size": 16.6}, "HISS against r²SCAN": {"on_each_member's_sign": {"agree": 8, "disagree": 0}, "on_each_pair's_order": {"agree": 21, "disagree": 1, "too_close_to_tell": 6}, "mean_difference": 1.25, "mean_absolute_difference_as_percent_of_the_mean_size": 47.7, "mean_absolute_difference_in_changes_between_members_as_percent_of_their_mean_size": 30.3}, "HSE06, relaxed against r²SCAN": {"on_each_member's_sign": {"agree": 8, "disagree": 0}, "on_each_pair's_order": {"agree": 25, "disagree": 0, "too_close_to_tell": 3}, "mean_difference": 0.328, "mean_absolute_difference_as_percent_of_the_mean_size": 12.5, "mean_absolute_difference_in_changes_between_members_as_percent_of_their_mean_size": 12.0}}}, {"quantity": "the formation energy at charge 0, in eV", "methods_and_checks": ["Plane-wave PAW DFT, in periodic amorphous cells of about 72 metal atoms that a learned potential quenched and r²SCAN relaxed. r²SCAN found the structures, and the hybrids are single points there. DD-PBE0 has 1/ε∞ of exact exchange, and HISS is a double range-separated hybrid. \"HSE06, relaxed\" is no single point, but has each structure converged again in HSE06. At each charge DFT relaxed starting structures about the site, and for a full shell that stayed there a learned potential proposed more. The lowest form at the site was taken, which needn't be the lowest in the cell. Where hops were searched, it then settled, step by step, into any lower minimum that it reaches with its electrons kept, either over less than 0.2 eV or, if that minimum is no hop away, by a way no higher than its lowest hop. Values are for the settled form unless they say otherwise. At charge 0 only forms with both H on metals were searched, and others may lie lower. At +2, which was searched less widely, the pair is H₂, or one H on metal with a hydroxyl near it. A formation energy has the Fermi level at the conduction edge, counts O from ½O₂ and H from ½H₂ at rest, and has Kumagai and Oba's correction for a charge's images. A level (q/q′) is the Fermi level at which those charges tie. Levels are counted from the same method's conduction edge in the perfect cell, with its atoms at rest, so a negative one is in the gap and a positive one in the band. A site that has no such form, as one that traps nothing, has no value. From each method's conduction edge, 29 levels lay on average 0.57 eV higher in r²SCAN than in the RPA with G₀W₀'s edge, and 0.40 higher in HSE06 (19 and 14% of G₀W₀'s gap). DD-PBE0's and HISS's differed from the RPA's by 2 and 5% of it (root mean squares), though their gaps are 17% wider. In a larger sample r²SCAN's offset from the RPA was about 60% greater in Ga₂O₃ than in In-rich films, and HSE06's 35% (from seven and eight levels), so both probably understate a fall in levels with Ga. Shallow forms may ionise in a larger cell, and are commonest in films with little Ga. We found no measured thermodynamic level or formation energy of this defect in an amorphous film, so those and their trends with composition are unchecked. HSE06's gap of amorphous InGaZnO₄ is 21% under measured ones, and DD-PBE0's and HISS's are 8 to 9% over."], "members": [{"member": "cell 1, site 100 (Ga3)", "r²SCAN": 3.97, "HSE06": 3.82, "DD-PBE0": 3.83, "HISS": 4.06, "HSE06, relaxed": 3.81}, {"member": "cell 2, site 92 (In2Zn)", "r²SCAN": 3.81, "HSE06": 3.71, "DD-PBE0": 3.71, "HISS": 3.89, "HSE06, relaxed": 3.69}, {"member": "cell 3, site 72 (InGaZn2)", "r²SCAN": 3.65, "HSE06": 3.49, "DD-PBE0": 3.48, "HISS": 3.57, "HSE06, relaxed": 3.48}, {"member": "cell 4, site 88 (In2Ga)", "r²SCAN": 4.33, "HSE06": 4.23, "DD-PBE0": 4.23, "HISS": 4.4, "HSE06, relaxed": 4.22}, {"member": "cell 5, site 91 (InGaZn)", "r²SCAN": 3.57, "HSE06": 3.33, "DD-PBE0": 3.3, "HISS": 3.22, "HSE06, relaxed": 3.33}, {"member": "cell 6, site 88 (In2Zn2)", "r²SCAN": 3.8, "HSE06": 3.65, "DD-PBE0": 3.65, "HISS": 3.85, "HSE06, relaxed": 3.63}, {"member": "cell 7, site 114 (In3Zn)", "r²SCAN": 4.57, "HSE06": 4.44, "DD-PBE0": 4.47, "HISS": 4.77, "HSE06, relaxed": 4.43}, {"member": "cell 8, site 93 (In2GaZn)", "r²SCAN": 4.71, "HSE06": 4.63, "DD-PBE0": 4.66, "HISS": 4.94, "HSE06, relaxed": 4.63}], "agreement": {"margin": 0.05, "all methods": {"on_each_member's_sign": {"agree": 8, "disagree": 0}, "on_each_pair's_order": {"agree": 27, "disagree": 0, "too_close_to_tell": 1}}, "HSE06 against r²SCAN": {"on_each_member's_sign": {"agree": 8, "disagree": 0}, "on_each_pair's_order": {"agree": 27, "disagree": 0, "too_close_to_tell": 1}, "mean_difference": -0.139, "mean_absolute_difference_as_percent_of_the_mean_size": 3.4, "mean_absolute_difference_in_changes_between_members_as_percent_of_their_mean_size": 11.1}, "DD-PBE0 against r²SCAN": {"on_each_member's_sign": {"agree": 8, "disagree": 0}, "on_each_pair's_order": {"agree": 27, "disagree": 0, "too_close_to_tell": 1}, "mean_difference": -0.135, "mean_absolute_difference_as_percent_of_the_mean_size": 3.3, "mean_absolute_difference_in_changes_between_members_as_percent_of_their_mean_size": 14.5}, "HISS against r²SCAN": {"on_each_member's_sign": {"agree": 8, "disagree": 0}, "on_each_pair's_order": {"agree": 27, "disagree": 0, "too_close_to_tell": 1}, "mean_difference": 0.0363, "mean_absolute_difference_as_percent_of_the_mean_size": 3.5, "mean_absolute_difference_in_changes_between_members_as_percent_of_their_mean_size": 39.0}, "HSE06, relaxed against r²SCAN": {"on_each_member's_sign": {"agree": 8, "disagree": 0}, "on_each_pair's_order": {"agree": 27, "disagree": 0, "too_close_to_tell": 1}, "mean_difference": -0.149, "mean_absolute_difference_as_percent_of_the_mean_size": 3.7, "mean_absolute_difference_in_changes_between_members_as_percent_of_their_mean_size": 11.1}}}, {"quantity": "the energy of filling the same site's vacancy from H₂, from charge 0 to 0, for each H and with electrons at the conduction edge, in eV", "methods_and_checks": ["Plane-wave PAW DFT, in periodic amorphous cells of about 72 metal atoms that a learned potential quenched and r²SCAN relaxed. r²SCAN found the structures, and the hybrids are single points there. DD-PBE0 has 1/ε∞ of exact exchange, and HISS is a double range-separated hybrid. \"HSE06, relaxed\" is no single point, but has each structure converged again in HSE06. At each charge DFT relaxed starting structures about the site, and for a full shell that stayed there a learned potential proposed more. The lowest form at the site was taken, which needn't be the lowest in the cell. Where hops were searched, it then settled, step by step, into any lower minimum that it reaches with its electrons kept, either over less than 0.2 eV or, if that minimum is no hop away, by a way no higher than its lowest hop. Values are for the settled form unless they say otherwise. At charge 0 only forms with both H on metals were searched, and others may lie lower. At +2, which was searched less widely, the pair is H₂, or one H on metal with a hydroxyl near it. A formation energy has the Fermi level at the conduction edge, counts O from ½O₂ and H from ½H₂ at rest, and has Kumagai and Oba's correction for a charge's images. A level (q/q′) is the Fermi level at which those charges tie. Levels are counted from the same method's conduction edge in the perfect cell, with its atoms at rest, so a negative one is in the gap and a positive one in the band. A site that has no such form, as one that traps nothing, has no value. From each method's conduction edge, 29 levels lay on average 0.57 eV higher in r²SCAN than in the RPA with G₀W₀'s edge, and 0.40 higher in HSE06 (19 and 14% of G₀W₀'s gap). DD-PBE0's and HISS's differed from the RPA's by 2 and 5% of it (root mean squares), though their gaps are 17% wider. In a larger sample r²SCAN's offset from the RPA was about 60% greater in Ga₂O₃ than in In-rich films, and HSE06's 35% (from seven and eight levels), so both probably understate a fall in levels with Ga. Shallow forms may ionise in a larger cell, and are commonest in films with little Ga. We found no measured thermodynamic level or formation energy of this defect in an amorphous film, so those and their trends with composition are unchecked. HSE06's gap of amorphous InGaZnO₄ is 21% under measured ones, and DD-PBE0's and HISS's are 8 to 9% over."], "members": [{"member": "cell 1, site 100 (Ga3)", "r²SCAN": 0.09, "HSE06": 0.09, "DD-PBE0": 0.07, "HISS": 0.06, "HSE06, relaxed": 0.08}, {"member": "cell 2, site 92 (In2Zn)", "r²SCAN": 0.47, "HSE06": 0.49, "DD-PBE0": 0.45, "HISS": 0.3, "HSE06, relaxed": 0.47}, {"member": "cell 3, site 72 (InGaZn2)", "r²SCAN": -0.15, "HSE06": -0.17, "DD-PBE0": -0.21, "HISS": -0.36, "HSE06, relaxed": -0.17}, {"member": "cell 4, site 88 (In2Ga)", "r²SCAN": 0.27, "HSE06": 0.31, "DD-PBE0": 0.28, "HISS": 0.15, "HSE06, relaxed": 0.31}, {"member": "cell 5, site 91 (InGaZn)", "note": "The bare vacancy is shallow in r²SCAN.", "r²SCAN": -0.03, "HSE06": -0.04, "DD-PBE0": -0.08, "HISS": -0.24, "HSE06, relaxed": -0.04}, {"member": "cell 6, site 88 (In2Zn2)", "r²SCAN": 0.28, "HSE06": 0.3, "DD-PBE0": 0.27, "HISS": 0.2, "HSE06, relaxed": 0.29}, {"member": "cell 7, site 114 (In3Zn)", "note": "The bare vacancy is shallow in r²SCAN.", "r²SCAN": 0.21, "HSE06": 0.26, "DD-PBE0": 0.24, "HISS": 0.19, "HSE06, relaxed": 0.27}, {"member": "cell 8, site 93 (In2GaZn)", "r²SCAN": 0.44, "HSE06": 0.51, "DD-PBE0": 0.49, "HISS": 0.44, "HSE06, relaxed": 0.5}], "agreement": {"margin": 0.05, "all methods": {"on_each_member's_sign": {"agree": 7, "disagree": 0, "too_close_to_tell": 1}, "on_each_pair's_order": {"agree": 24, "disagree": 0, "too_close_to_tell": 4}}, "HSE06 against r²SCAN": {"on_each_member's_sign": {"agree": 7, "disagree": 0, "too_close_to_tell": 1}, "on_each_pair's_order": {"agree": 24, "disagree": 0, "too_close_to_tell": 4}, "mean_difference": 0.0212, "mean_absolute_difference_as_percent_of_the_mean_size": 11.9, "mean_absolute_difference_in_changes_between_members_as_percent_of_their_mean_size": 14.3}, "DD-PBE0 against r²SCAN": {"on_each_member's_sign": {"agree": 7, "disagree": 0, "too_close_to_tell": 1}, "on_each_pair's_order": {"agree": 24, "disagree": 0, "too_close_to_tell": 4}, "mean_difference": -0.00875, "mean_absolute_difference_as_percent_of_the_mean_size": 12.9, "mean_absolute_difference_in_changes_between_members_as_percent_of_their_mean_size": 17.3}, "HISS against r²SCAN": {"on_each_member's_sign": {"agree": 7, "disagree": 0, "too_close_to_tell": 1}, "on_each_pair's_order": {"agree": 24, "disagree": 0, "too_close_to_tell": 4}, "mean_difference": -0.105, "mean_absolute_difference_as_percent_of_the_mean_size": 43.3, "mean_absolute_difference_in_changes_between_members_as_percent_of_their_mean_size": 39.3}, "HSE06, relaxed against r²SCAN": {"on_each_member's_sign": {"agree": 7, "disagree": 0, "too_close_to_tell": 1}, "on_each_pair's_order": {"agree": 24, "disagree": 0, "too_close_to_tell": 4}, "mean_difference": 0.0162, "mean_absolute_difference_as_percent_of_the_mean_size": 10.8, "mean_absolute_difference_in_changes_between_members_as_percent_of_their_mean_size": 14.6}}}, {"quantity": "the energy of filling the same site's vacancy from H₂, from charge +2 to 0, for each H and with electrons at the conduction edge, in eV", "methods_and_checks": ["Plane-wave PAW DFT, in periodic amorphous cells of about 72 metal atoms that a learned potential quenched and r²SCAN relaxed. r²SCAN found the structures, and the hybrids are single points there. DD-PBE0 has 1/ε∞ of exact exchange, and HISS is a double range-separated hybrid. \"HSE06, relaxed\" is no single point, but has each structure converged again in HSE06. At each charge DFT relaxed starting structures about the site, and for a full shell that stayed there a learned potential proposed more. The lowest form at the site was taken, which needn't be the lowest in the cell. Where hops were searched, it then settled, step by step, into any lower minimum that it reaches with its electrons kept, either over less than 0.2 eV or, if that minimum is no hop away, by a way no higher than its lowest hop. Values are for the settled form unless they say otherwise. At charge 0 only forms with both H on metals were searched, and others may lie lower. At +2, which was searched less widely, the pair is H₂, or one H on metal with a hydroxyl near it. A formation energy has the Fermi level at the conduction edge, counts O from ½O₂ and H from ½H₂ at rest, and has Kumagai and Oba's correction for a charge's images. A level (q/q′) is the Fermi level at which those charges tie. Levels are counted from the same method's conduction edge in the perfect cell, with its atoms at rest, so a negative one is in the gap and a positive one in the band. A site that has no such form, as one that traps nothing, has no value. From each method's conduction edge, 29 levels lay on average 0.57 eV higher in r²SCAN than in the RPA with G₀W₀'s edge, and 0.40 higher in HSE06 (19 and 14% of G₀W₀'s gap). DD-PBE0's and HISS's differed from the RPA's by 2 and 5% of it (root mean squares), though their gaps are 17% wider. In a larger sample r²SCAN's offset from the RPA was about 60% greater in Ga₂O₃ than in In-rich films, and HSE06's 35% (from seven and eight levels), so both probably understate a fall in levels with Ga. Shallow forms may ionise in a larger cell, and are commonest in films with little Ga. We found no measured thermodynamic level or formation energy of this defect in an amorphous film, so those and their trends with composition are unchecked. HSE06's gap of amorphous InGaZnO₄ is 21% under measured ones, and DD-PBE0's and HISS's are 8 to 9% over."], "members": [{"member": "cell 1, site 100 (Ga3)", "r²SCAN": 1.05, "HSE06": 0.89, "DD-PBE0": 0.47, "HISS": 0.5, "HSE06, relaxed": 0.83}, {"member": "cell 2, site 92 (In2Zn)", "r²SCAN": 0.26, "HSE06": 0.04, "DD-PBE0": -0.38, "HISS": -0.44, "HSE06, relaxed": 0.01}, {"member": "cell 3, site 72 (InGaZn2)", "r²SCAN": 0.2, "HSE06": 0.02, "DD-PBE0": -0.4, "HISS": -0.46, "HSE06, relaxed": -0.01}, {"member": "cell 4, site 88 (In2Ga)", "r²SCAN": 0.43, "HSE06": 0.24, "DD-PBE0": -0.2, "HISS": -0.33, "HSE06, relaxed": 0.22}, {"member": "cell 5, site 91 (InGaZn)", "r²SCAN": 0.11, "HSE06": -0.13, "DD-PBE0": -0.56, "HISS": -0.66, "HSE06, relaxed": -0.16}, {"member": "cell 6, site 88 (In2Zn2)", "r²SCAN": 0.29, "HSE06": 0.08, "DD-PBE0": -0.34, "HISS": -0.35}, {"member": "cell 7, site 114 (In3Zn)", "r²SCAN": 0.75, "HSE06": 0.56, "DD-PBE0": 0.14, "HISS": 0.16, "HSE06, relaxed": 0.52}, {"member": "cell 8, site 93 (In2GaZn)", "r²SCAN": -0.19, "HSE06": -0.31, "DD-PBE0": -0.72, "HISS": -0.68, "HSE06, relaxed": -0.35}], "agreement": {"margin": 0.05, "all methods": {"on_each_member's_sign": {"agree": 3, "disagree": 5}, "on_each_pair's_order": {"agree": 24, "disagree": 0, "too_close_to_tell": 4}}, "HSE06 against r²SCAN": {"on_each_member's_sign": {"agree": 5, "disagree": 1, "too_close_to_tell": 2}, "on_each_pair's_order": {"agree": 26, "disagree": 0, "too_close_to_tell": 2}, "mean_difference": -0.189, "mean_absolute_difference_as_percent_of_the_mean_size": 46.0, "mean_absolute_difference_in_changes_between_members_as_percent_of_their_mean_size": 9.8}, "DD-PBE0 against r²SCAN": {"on_each_member's_sign": {"agree": 3, "disagree": 5}, "on_each_pair's_order": {"agree": 26, "disagree": 0, "too_close_to_tell": 2}, "mean_difference": -0.611, "mean_absolute_difference_as_percent_of_the_mean_size": 149.1, "mean_absolute_difference_in_changes_between_members_as_percent_of_their_mean_size": 11.0}, "HISS against r²SCAN": {"on_each_member's_sign": {"agree": 3, "disagree": 5}, "on_each_pair's_order": {"agree": 24, "disagree": 0, "too_close_to_tell": 4}, "mean_difference": -0.645, "mean_absolute_difference_as_percent_of_the_mean_size": 157.3, "mean_absolute_difference_in_changes_between_members_as_percent_of_their_mean_size": 26.7}, "HSE06, relaxed against r²SCAN": {"on_each_member's_sign": {"agree": 4, "disagree": 1, "too_close_to_tell": 2}, "on_each_pair's_order": {"agree": 20, "disagree": 0, "too_close_to_tell": 1}, "mean_difference": -0.221, "mean_absolute_difference_as_percent_of_the_mean_size": 51.8, "mean_absolute_difference_in_changes_between_members_as_percent_of_their_mean_size": 8.2}}}, {"quantity": "the barrier of the lowest hop found at charge 0 (H moves among the metals), in eV", "methods_and_checks": ["Plane-wave PAW DFT, in periodic amorphous cells of about 72 metal atoms that a learned potential quenched and r²SCAN relaxed. r²SCAN found the structures, and the hybrids are single points there. DD-PBE0 has 1/ε∞ of exact exchange, and HISS is a double range-separated hybrid. \"HSE06, relaxed\" is no single point, but has each structure converged again in HSE06. At each charge DFT relaxed starting structures about the site, and for a full shell that stayed there a learned potential proposed more. The lowest form at the site was taken, which needn't be the lowest in the cell. Where hops were searched, it then settled, step by step, into any lower minimum that it reaches with its electrons kept, either over less than 0.2 eV or, if that minimum is no hop away, by a way no higher than its lowest hop. Values are for the settled form unless they say otherwise. At charge 0 only forms with both H on metals were searched, and others may lie lower. At +2, which was searched less widely, the pair is H₂, or one H on metal with a hydroxyl near it. A hop moves an O or H by over 1.5 Å to another site, or changes what an H is bonded to. It keeps any trapped electrons at every minimum and saddle on its way, and in r²SCAN has a barrier back of at least 0.15 eV. Its barrier is r²SCAN's highest saddle over the start, with no zero-point energy or correction for images. Where it has several, those within 0.1 eV of that one were tested too, and some lower ones, as where its prefactor is large. Its rate adds the waiting time over any of them that lengthens the wait by a quarter or more in some method. An untested one may still be the slowest. A rate is along that one way, and counts no time in any minimum but the start. A hop's end may fall further. A single hop may be undone, so these aren't the activation energies of diffusion. A hop is a site's lowest of its sort in r²SCAN, even where the defect would sooner ionise. A site has no value where none of that sort was converged, and may have none where its search suggests a lower one, so those that have one needn't be typical. Nor has it one in a method in which the hop is shallow, with a filled level at its start or a counted saddle over the conduction edge or within 0.3 eV of it. Against the RPA at the same structures, 36 barriers of defects with H were on average 12% lower in r²SCAN, and 7 to 8% in HSE06 and DD-PBE0, while HISS's scattered by 12%. For 24 of bare vacancies, the root mean square difference was 5% in HSE06 and DD-PBE0, 10% in r²SCAN and 14% in HISS. Converged again in cells eight times as large, in r²SCAN at the lower cutoff, 61 barriers moved by 0.10 eV (root mean square; 12% of their mean), and most where the defect rearranges the film widely. Nine more had saddles whose filled level lay over r²SCAN's conduction edge or within 0.3 eV of it, and at least four of those ionised. Even with their electrons kept at the defect, the nine fell by 25% on average (17% in HSE06 at those structures), and two by over 75%. We found no measured barrier or rate that is known to be this defect's, so these values are unchecked. Models of films' anneals and transistors' drift that were built on like calculations have missed their tests against measurements."], "members": [{"member": "cell 1, site 100 (Ga3)", "r²SCAN": 0.43, "HSE06": 0.48, "DD-PBE0": 0.49, "HISS": 0.57, "HSE06, relaxed": 0.5}, {"member": "cell 2, site 92 (In2Zn)", "r²SCAN": 0.31, "HSE06": 0.37, "DD-PBE0": 0.4, "HISS": 0.53, "HSE06, relaxed": 0.39}, {"member": "cell 3, site 72 (InGaZn2)", "r²SCAN": 0.69, "HSE06": 0.78, "DD-PBE0": 0.82, "HISS": 1.0, "HSE06, relaxed": 0.79}, {"member": "cell 4, site 88 (In2Ga)", "note": "In r²SCAN it would probably ionise first.", "r²SCAN": 0.76, "HSE06": 0.77, "DD-PBE0": 0.8, "HISS": 0.9, "HSE06, relaxed": 0.78}, {"member": "cell 5, site 91 (InGaZn)", "note": "In r²SCAN it would probably ionise first.", "r²SCAN": 1.23, "HSE06": 1.41, "DD-PBE0": 1.45, "HISS": 1.7, "HSE06, relaxed": 1.42}, {"member": "cell 6, site 88 (In2Zn2)", "r²SCAN": 0.52, "HSE06": 0.57, "DD-PBE0": 0.58, "HISS": 0.6, "HSE06, relaxed": 0.56}, {"member": "cell 7, site 114 (In3Zn)", "r²SCAN": 0.52, "HSE06": 0.59, "DD-PBE0": 0.6, "HISS": 0.68}, {"member": "cell 8, site 93 (In2GaZn)", "r²SCAN": 0.73, "HSE06": 0.74, "DD-PBE0": 0.75, "HISS": 0.79, "HSE06, relaxed": 0.75}], "agreement": {"margin": 0.05, "all methods": {"on_each_member's_sign": {"agree": 8, "disagree": 0}, "on_each_pair's_order": {"agree": 22, "disagree": 1, "too_close_to_tell": 5}}, "HSE06 against r²SCAN": {"on_each_member's_sign": {"agree": 8, "disagree": 0}, "on_each_pair's_order": {"agree": 24, "disagree": 0, "too_close_to_tell": 4}, "mean_difference": 0.065, "mean_absolute_difference_as_percent_of_the_mean_size": 10.0, "mean_absolute_difference_in_changes_between_members_as_percent_of_their_mean_size": 18.7}, "DD-PBE0 against r²SCAN": {"on_each_member's_sign": {"agree": 8, "disagree": 0}, "on_each_pair's_order": {"agree": 24, "disagree": 0, "too_close_to_tell": 4}, "mean_difference": 0.0875, "mean_absolute_difference_as_percent_of_the_mean_size": 13.5, "mean_absolute_difference_in_changes_between_members_as_percent_of_their_mean_size": 22.0}, "HISS against r²SCAN": {"on_each_member's_sign": {"agree": 8, "disagree": 0}, "on_each_pair's_order": {"agree": 22, "disagree": 1, "too_close_to_tell": 5}, "mean_difference": 0.198, "mean_absolute_difference_as_percent_of_the_mean_size": 30.4, "mean_absolute_difference_in_changes_between_members_as_percent_of_their_mean_size": 48.1}, "HSE06, relaxed against r²SCAN": {"on_each_member's_sign": {"agree": 7, "disagree": 0}, "on_each_pair's_order": {"agree": 18, "disagree": 0, "too_close_to_tell": 3}, "mean_difference": 0.0743, "mean_absolute_difference_as_percent_of_the_mean_size": 11.1, "mean_absolute_difference_in_changes_between_members_as_percent_of_their_mean_size": 19.6}}}, {"quantity": "the barrier of the lowest hop found at charge 0 (from two H on metals to one H on metal and a hydroxyl), in eV", "methods_and_checks": ["Plane-wave PAW DFT, in periodic amorphous cells of about 72 metal atoms that a learned potential quenched and r²SCAN relaxed. r²SCAN found the structures, and the hybrids are single points there. DD-PBE0 has 1/ε∞ of exact exchange, and HISS is a double range-separated hybrid. \"HSE06, relaxed\" is no single point, but has each structure converged again in HSE06. At each charge DFT relaxed starting structures about the site, and for a full shell that stayed there a learned potential proposed more. The lowest form at the site was taken, which needn't be the lowest in the cell. Where hops were searched, it then settled, step by step, into any lower minimum that it reaches with its electrons kept, either over less than 0.2 eV or, if that minimum is no hop away, by a way no higher than its lowest hop. Values are for the settled form unless they say otherwise. At charge 0 only forms with both H on metals were searched, and others may lie lower. At +2, which was searched less widely, the pair is H₂, or one H on metal with a hydroxyl near it. A hop moves an O or H by over 1.5 Å to another site, or changes what an H is bonded to. It keeps any trapped electrons at every minimum and saddle on its way, and in r²SCAN has a barrier back of at least 0.15 eV. Its barrier is r²SCAN's highest saddle over the start, with no zero-point energy or correction for images. Where it has several, those within 0.1 eV of that one were tested too, and some lower ones, as where its prefactor is large. Its rate adds the waiting time over any of them that lengthens the wait by a quarter or more in some method. An untested one may still be the slowest. A rate is along that one way, and counts no time in any minimum but the start. A hop's end may fall further. A single hop may be undone, so these aren't the activation energies of diffusion. A hop is a site's lowest of its sort in r²SCAN, even where the defect would sooner ionise. A site has no value where none of that sort was converged, and may have none where its search suggests a lower one, so those that have one needn't be typical. Nor has it one in a method in which the hop is shallow, with a filled level at its start or a counted saddle over the conduction edge or within 0.3 eV of it. Against the RPA at the same structures, 36 barriers of defects with H were on average 12% lower in r²SCAN, and 7 to 8% in HSE06 and DD-PBE0, while HISS's scattered by 12%. For 24 of bare vacancies, the root mean square difference was 5% in HSE06 and DD-PBE0, 10% in r²SCAN and 14% in HISS. Converged again in cells eight times as large, in r²SCAN at the lower cutoff, 61 barriers moved by 0.10 eV (root mean square; 12% of their mean), and most where the defect rearranges the film widely. Nine more had saddles whose filled level lay over r²SCAN's conduction edge or within 0.3 eV of it, and at least four of those ionised. Even with their electrons kept at the defect, the nine fell by 25% on average (17% in HSE06 at those structures), and two by over 75%. We found no measured barrier or rate that is known to be this defect's, so these values are unchecked. Models of films' anneals and transistors' drift that were built on like calculations have missed their tests against measurements."], "members": [{"member": "cell 1, site 100 (Ga3)", "r²SCAN": 1.21, "HSE06": 1.33, "DD-PBE0": 1.37, "HISS": 1.51, "HSE06, relaxed": 1.34}, {"member": "cell 2, site 92 (In2Zn)", "r²SCAN": 0.95, "HSE06": 0.96, "DD-PBE0": 0.99, "HISS": 1.13, "HSE06, relaxed": 0.99}, {"member": "cell 4, site 88 (In2Ga)", "note": "In r²SCAN it would probably ionise first.", "r²SCAN": 1.96, "HSE06": 2.07, "DD-PBE0": 2.13, "HISS": 2.42, "HSE06, relaxed": 2.07}, {"member": "cell 5, site 91 (InGaZn)", "note": "In r²SCAN it would probably ionise first.", "HSE06": 1.41, "DD-PBE0": 1.47, "HISS": 1.74, "HSE06, relaxed": 1.42}, {"member": "cell 6, site 88 (In2Zn2)", "r²SCAN": 1.09, "HSE06": 1.16, "DD-PBE0": 1.2, "HISS": 1.37, "HSE06, relaxed": 1.14}, {"member": "cell 8, site 93 (In2GaZn)", "r²SCAN": 0.97, "HSE06": 0.93, "DD-PBE0": 0.95, "HISS": 1.0, "HSE06, relaxed": 0.94}], "agreement": {"margin": 0.05, "all methods": {"on_each_member's_sign": {"agree": 6, "disagree": 0}, "on_each_pair's_order": {"agree": 14, "disagree": 0, "too_close_to_tell": 1}}, "DD-PBE0 against HSE06": {"on_each_member's_sign": {"agree": 6, "disagree": 0}, "on_each_pair's_order": {"agree": 14, "disagree": 0, "too_close_to_tell": 1}, "mean_difference": 0.0417, "mean_absolute_difference_as_percent_of_the_mean_size": 3.2, "mean_absolute_difference_in_changes_between_members_as_percent_of_their_mean_size": 4.0}, "HISS against HSE06": {"on_each_member's_sign": {"agree": 6, "disagree": 0}, "on_each_pair's_order": {"agree": 14, "disagree": 0, "too_close_to_tell": 1}, "mean_difference": 0.218, "mean_absolute_difference_as_percent_of_the_mean_size": 16.7, "mean_absolute_difference_in_changes_between_members_as_percent_of_their_mean_size": 26.5}, "HSE06, relaxed against HSE06": {"on_each_member's_sign": {"agree": 6, "disagree": 0}, "on_each_pair's_order": {"agree": 14, "disagree": 0, "too_close_to_tell": 1}, "mean_difference": 0.00667, "mean_absolute_difference_as_percent_of_the_mean_size": 1.0, "mean_absolute_difference_in_changes_between_members_as_percent_of_their_mean_size": 3.9}, "r²SCAN against HSE06": {"on_each_member's_sign": {"agree": 5, "disagree": 0}, "on_each_pair's_order": {"agree": 9, "disagree": 0, "too_close_to_tell": 1}, "mean_difference": -0.054, "mean_absolute_difference_as_percent_of_the_mean_size": 5.4, "mean_absolute_difference_in_changes_between_members_as_percent_of_their_mean_size": 15.8}}}, {"quantity": "the barrier of the lowest hop found at charge 0 (from two H on metals to H₂), in eV", "methods_and_checks": ["Plane-wave PAW DFT, in periodic amorphous cells of about 72 metal atoms that a learned potential quenched and r²SCAN relaxed. r²SCAN found the structures, and the hybrids are single points there. DD-PBE0 has 1/ε∞ of exact exchange, and HISS is a double range-separated hybrid. \"HSE06, relaxed\" is no single point, but has each structure converged again in HSE06. At each charge DFT relaxed starting structures about the site, and for a full shell that stayed there a learned potential proposed more. The lowest form at the site was taken, which needn't be the lowest in the cell. Where hops were searched, it then settled, step by step, into any lower minimum that it reaches with its electrons kept, either over less than 0.2 eV or, if that minimum is no hop away, by a way no higher than its lowest hop. Values are for the settled form unless they say otherwise. At charge 0 only forms with both H on metals were searched, and others may lie lower. At +2, which was searched less widely, the pair is H₂, or one H on metal with a hydroxyl near it. A hop moves an O or H by over 1.5 Å to another site, or changes what an H is bonded to. It keeps any trapped electrons at every minimum and saddle on its way, and in r²SCAN has a barrier back of at least 0.15 eV. Its barrier is r²SCAN's highest saddle over the start, with no zero-point energy or correction for images. Where it has several, those within 0.1 eV of that one were tested too, and some lower ones, as where its prefactor is large. Its rate adds the waiting time over any of them that lengthens the wait by a quarter or more in some method. An untested one may still be the slowest. A rate is along that one way, and counts no time in any minimum but the start. A hop's end may fall further. A single hop may be undone, so these aren't the activation energies of diffusion. A hop is a site's lowest of its sort in r²SCAN, even where the defect would sooner ionise. A site has no value where none of that sort was converged, and may have none where its search suggests a lower one, so those that have one needn't be typical. Nor has it one in a method in which the hop is shallow, with a filled level at its start or a counted saddle over the conduction edge or within 0.3 eV of it. Against the RPA at the same structures, 36 barriers of defects with H were on average 12% lower in r²SCAN, and 7 to 8% in HSE06 and DD-PBE0, while HISS's scattered by 12%. For 24 of bare vacancies, the root mean square difference was 5% in HSE06 and DD-PBE0, 10% in r²SCAN and 14% in HISS. Converged again in cells eight times as large, in r²SCAN at the lower cutoff, 61 barriers moved by 0.10 eV (root mean square; 12% of their mean), and most where the defect rearranges the film widely. Nine more had saddles whose filled level lay over r²SCAN's conduction edge or within 0.3 eV of it, and at least four of those ionised. Even with their electrons kept at the defect, the nine fell by 25% on average (17% in HSE06 at those structures), and two by over 75%. We found no measured barrier or rate that is known to be this defect's, so these values are unchecked. Models of films' anneals and transistors' drift that were built on like calculations have missed their tests against measurements."], "members": [{"member": "cell 1, site 100 (Ga3)", "r²SCAN": 1.22, "HSE06": 1.42, "DD-PBE0": 1.48, "HISS": 1.62, "HSE06, relaxed": 1.44}, {"member": "cell 3, site 72 (InGaZn2)", "r²SCAN": 1.07, "HSE06": 1.19, "DD-PBE0": 1.24, "HISS": 1.42, "HSE06, relaxed": 1.19}, {"member": "cell 4, site 88 (In2Ga)", "note": "In r²SCAN it would probably ionise first.", "r²SCAN": 0.94, "HSE06": 1.01, "DD-PBE0": 1.06, "HISS": 1.25, "HSE06, relaxed": 1.01}, {"member": "cell 5, site 91 (InGaZn)", "note": "In r²SCAN it would probably ionise first.", "r²SCAN": 1.59, "HSE06": 1.75, "DD-PBE0": 1.83, "HISS": 2.2, "HSE06, relaxed": 1.75}, {"member": "cell 6, site 88 (In2Zn2)", "HSE06": 1.15, "DD-PBE0": 1.21, "HISS": 1.32, "HSE06, relaxed": 1.16}, {"member": "cell 8, site 93 (In2GaZn)", "r²SCAN": 1.1, "HSE06": 1.16, "DD-PBE0": 1.19, "HISS": 1.3, "HSE06, relaxed": 1.17}], "agreement": {"margin": 0.05, "all methods": {"on_each_member's_sign": {"agree": 6, "disagree": 0}, "on_each_pair's_order": {"agree": 11, "disagree": 0, "too_close_to_tell": 4}}, "DD-PBE0 against HSE06": {"on_each_member's_sign": {"agree": 6, "disagree": 0}, "on_each_pair's_order": {"agree": 12, "disagree": 0, "too_close_to_tell": 3}, "mean_difference": 0.055, "mean_absolute_difference_as_percent_of_the_mean_size": 4.3, "mean_absolute_difference_in_changes_between_members_as_percent_of_their_mean_size": 6.4}, "HISS against HSE06": {"on_each_member's_sign": {"agree": 6, "disagree": 0}, "on_each_pair's_order": {"agree": 11, "disagree": 0, "too_close_to_tell": 4}, "mean_difference": 0.238, "mean_absolute_difference_as_percent_of_the_mean_size": 18.6, "mean_absolute_difference_in_changes_between_members_as_percent_of_their_mean_size": 39.4}, "HSE06, relaxed against HSE06": {"on_each_member's_sign": {"agree": 6, "disagree": 0}, "on_each_pair's_order": {"agree": 12, "disagree": 0, "too_close_to_tell": 3}, "mean_difference": 0.00667, "mean_absolute_difference_as_percent_of_the_mean_size": 0.5, "mean_absolute_difference_in_changes_between_members_as_percent_of_their_mean_size": 3.1}, "r²SCAN against HSE06": {"on_each_member's_sign": {"agree": 5, "disagree": 0}, "on_each_pair's_order": {"agree": 9, "disagree": 0, "too_close_to_tell": 1}, "mean_difference": -0.122, "mean_absolute_difference_as_percent_of_the_mean_size": 9.3, "mean_absolute_difference_in_changes_between_members_as_percent_of_their_mean_size": 21.3}}}]}